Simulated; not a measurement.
{"formula": "LaMo2F11", "space_group": "Ibam", "property": "altermagnetism and spin splitting", "method": {"name": "r²SCAN+U (U = 2.7 eV on Mo)", "program": "dft", "known_error": "Its classing of a given order agreed with a second analysis for all 137 antiferromagnets in our tests, so it is as sure as the calculated order and structure."}, "notes": ["The remaining notes are on the crystal's structure and ground state.", "The gap in r²SCAN+U may be too narrow, but a U on Mo or W can also open a gap in a crystal that is really a metal.", "r²SCAN+U can choose the wrong magnetic order, or give one to a crystal that really has none."], "values": {"is_altermagnet": false, "largest_spin_moment_within_a_sphere_μB": 1.14, "best_other_order_less_best_altermagnet_meV_per_magnetic_atom": -6.8}, "structure": {"cell": {"a": 7.6, "b": 9.888, "c": 11.204}, "sites": [["La", "4a", 0, 0, 0.25], ["Mo", "8j", 0.1353, 0.3205, 0], ["F", "4d", 0.5, 0, 0], ["F", "8j", 0.1348, 0.7179, 0], ["F", "16k", 0.0953, 0.1922, 0.1345], ["F", "16k", 0.2416, 0.0725, 0.3752]], "relaxed_in": "r²SCAN+U (U = 2.7 eV on Mo)", "starting_structure": "a calculated one from the Alexandria database"}, "ground_state": {"method": "r²SCAN+U", "program": "dft", "energy_above_hull_meV_per_atom": 8, "magnetic_order": "antiferromagnetic"}, "notes_on_the_results": {"notes": ["In the calculated order, spins are opposed in all of the Mo–Mo pairs at 4.05 Å and in all at 4.10 Å. The real crystal's pattern can be another.", "It isn't an altermagnet, since an inversion takes one spin's atoms to the other's, which makes the two spins' bands the same at every k-point. Of the orders that were searched, the best altermagnet lies 6.8 meV per Mo higher. That compares the best order of each sort on the structure and k-points of the search's rougher runs, and so leaves out what each gains by relaxing."]}}